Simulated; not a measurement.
{"material": "amorphous SiO₂/largely crystalline HfO₂ with an oxide layer of 75% Sr and 25% Ho", "family": "dipole layers between amorphous silica and largely crystalline hafnia", "design": {"dopant": "Sr", "codopant": "Ho", "share": 25}, "added_cations_1e14_per_cm2": {"Ho": 1.81, "Sr": 5.44}, "method": "Learned potentials made this structure. NEP89 quenched the two films, and PET-MAD relaxed them, and then, with every mass set to 25 u, melted the middle of the stack at 5000 K, held it at 3200 K for 4.5 ps, cooled it to 1400 K in 9 ps and then to 100 K, and relaxed it. r²SCAN in our DFT code at 500 eV (PAW, Γ point, dipole correction) then relaxed it for up to 12 steps, towards 0.12 eV/Å. Atoms tagged 0 stayed where the potentials put them, and those tagged 2 moved as one body. The undoped stacks' and crystalline oxides' values were calculated beforehand in our DFT code, with the same PAW files. A threshold shift is the vacuum step of a blank, which is the same stack with a layer of HfO₂, less this stack's. The learned potential is poor for open 4f shells, so it melted Y in place of Ho, and only the DFT relaxation tells the two apart. There Ho is trivalent, with its 4f electrons held in the core, so their levels are left out of the gap.", "check_against_measurements": "This method missed its check: for six elements, differences between mean shifts were 0.32 V off, where 0.25 was allowed and predicting no change gives 0.44. That supports a large change's direction, and not its size. The other quantities are unchecked. No measured shift was compared for Ho. Measured with Sr alone, in other stacks: the most negative of five caps of unknown dose (Kirsch et al., Applied Physics Letters, 2008), whose shifts were 0.25 to 0.6 V in size (Sivasubramani et al., VLSI Symposium 2007).", "limits": "There is no silicon channel, gate metal or fixed charge, and the layer was put at the interface by hand. The potentials have no explicit long-range electrostatics. PET-MAD's energies favour large dipoles more than r²SCAN's do, so it probably exaggerates differences between layers. The slab's free faces can set its gap. The melt's height is fixed by an assumed volume for each oxide, which the added thickness mostly repeats.", "note": "This is one small glass. Its step scatters from glass to glass by 0.6 to 1.2 V, depending on the layer, so only the mean of many is a prediction. A state's shares are as our DFT code divides it among the atoms, and another division would give other shares.", "caution": "Some of these results are doubtful; see the notes after them.", "zero_of_the_shifts": "The blank only adds HfO₂ to HfO₂, which should shift nothing, yet its vacuum step lies 0.26 ± 0.05 V from that of the stack with no layer, for an unknown cause. So the zero of these shifts is unsure by about that much, and those from the blank were mostly more negative than the measured ones.", "threshold_shift_of_all_cells_V": {"mean": -0.954, "standard_error": 0.081, "cells": 128, "mean_from_the_stack_with_no_layer": -0.689}, "r2SCAN": {"vacuum_step_hafnia_less_silica_eV": 1.359, "slab_gap_eV": 2.732, "highest_filled_state_shares": {"O": 0.96, "Si": 0.0, "Hf": 0.04, "Sr": 0.0, "Ho": 0.0}, "lowest_empty_state_shares": {"O": 0.68, "Si": 0.23, "Hf": 0.0, "Sr": 0.08, "Ho": 0.01}, "threshold_shift_V": -2.781, "largest_force_left_eV_per_angstrom": 0.038, "dopants": {"Ho": {"effective_coordination_number": 4.67, "oxygen_bond_angstrom": 2.213, "share_of_its_oxygens_on_Si": 0.3, "share_of_its_oxygens_on_Hf": 0.7}, "Sr": {"effective_coordination_number": 5.29, "oxygen_bond_angstrom": 2.556, "share_of_its_oxygens_on_Si": 0.5, "share_of_its_oxygens_on_Hf": 0.59}}, "Si_O_Si_bridges": 42, "oxygens_on_one_Si": 12, "O_O_bonds": 0}, "structure_from_the_learned_potentials": {"cell_angstrom": [10.5, 10.5, 29.0], "elements": "O O Si O O O O O O Si Si O Si Si Si O O O Si O O O Si O O O Si Si O O Si O O O Si O Si O O Si O O O O O Si O Si O Si Si O O Si Si Si O O O O O Si O O O O Si Si O O O O Hf Hf O Hf O O Hf O Hf O O Hf Hf O Hf O Hf O O O O O O Hf O O O O O Hf O Hf O O Hf Hf O O Hf O O O O O O O O O Hf O O O O Hf O O Hf Hf Hf O O Hf O Hf Hf O O O O O Hf O O O Sr Ho Sr O Sr Sr Sr O O O Sr O O Ho O", "tags": "10000100011111010100010000011110100100011101110110011100100100010010101011121212111122212122221111112211112121212221212212112212111122222222112211111111111111111", "positions_angstrom": [[5.252, 4.26, 10.077], [2.27, 1.735, 8.3], [4.449, 5.534, 6.102], [8.019, 7.15, 5.11], [8.524, 3.012, 6.334], [9.525, 5.961, 9.923], [5.318, 6.712, 5.362], [0.569, 9.319, 8.55], [6.514, 10.289, 7.6], [3.062, 0.824, 9.424], [2.909, 7.934, 12.237], [5.89, 8.766, 9.713], [1.877, 5.13, 11.525], [1.392, 0.116, 12.007], [6.81, 8.898, 8.418], [2.118, 2.957, 19.155], [5.598, 1.404, 5.737], [8.371, 9.018, 9.086], [6.651, 0.181, 6.002], [6.735, 7.722, 7.308], [9.37, 0.597, 7.754], [5.79, 10.473, 11.84], [8.494, 4.187, 7.447], [1.124, 5.967, 8.225], [9.398, 8.479, 6.801], [2.342, 7.92, 7.079], [1.857, 1.486, 6.712], [10.384, 4.168, 13.542], [4.588, 1.217, 9.874], [0.795, 5.251, 12.719], [1.799, 1.87, 14.419], [7.057, 4.287, 8.147], [1.066, 7.163, 15.608], [2.818, 5.676, 6.008], [5.484, 4.293, 8.492], [3.178, 4.251, 11.836], [4.62, 2.615, 6.235], [8.17, 0.663, 5.565], [8.886, 5.684, 7.031], [5.888, 8.883, 11.353], [1.744, 9.01, 11.846], [7.174, 8.181, 11.982], [1.88, 10.378, 6.48], [4.444, 8.265, 11.819], [1.152, 4.433, 10.24], [0.079, 5.013, 9.156], [4.791, 5.529, 7.698], [2.644, 7.024, 15.266], [7.242, 1.933, 10.971], [1.972, 9.331, 7.714], [1.638, 6.504, 6.759], [9.094, 3.791, 12.62], [2.138, 0.635, 13.344], [4.776, 4.121, 11.712], [9.27, 1.555, 6.43], [6.573, 7.714, 5.688], [2.394, 6.664, 11.354], [0.367, 1.914, 6.153], [4.869, 4.063, 5.503], [5.025, 2.525, 12.096], [4.868, 2.918, 7.836], [9.285, 6.987, 6.148], [3.149, 9.836, 8.706], [1.708, 6.026, 18.113], [9.59, 3.572, 8.475], [6.321, 9.27, 5.215], [5.702, 1.43, 11.072], [9.541, 9.507, 8.057], [2.091, 0.826, 10.72], [3.066, 2.214, 5.915], [10.031, 4.684, 14.988], [0.346, 6.641, 5.757], [0.371, 5.427, 16.667], [8.203, 0.468, 19.169], [10.044, 0.557, 20.193], [3.11, 0.654, 22.353], [6.454, 0.296, 20.267], [8.359, 9.745, 21.874], [1.377, 9.93, 19.762], [6.608, 7.34, 23.887], [3.971, 4.058, 16.005], [5.41, 2.533, 16.538], [10.426, 4.085, 18.276], [1.433, 4.725, 19.706], [10.109, 5.901, 22.364], [3.105, 4.527, 23.838], [8.362, 3.237, 23.46], [6.916, 7.36, 16.394], [4.86, 8.488, 23.458], [5.326, 7.866, 18.652], [1.36, 7.017, 22.072], [4.858, 1.772, 22.067], [4.86, 7.02, 22.069], [3.107, 9.778, 23.821], [2.93, 8.504, 19.554], [6.483, 5.686, 17.287], [7.24, 2.335, 18.935], [7.417, 5.912, 19.255], [9.498, 6.703, 17.4], [0.174, 8.52, 19.075], [10.108, 7.34, 23.887], [3.109, 5.9, 22.364], [1.027, 1.248, 15.673], [9.04, 7.329, 19.17], [9.418, 1.692, 17.644], [3.243, 2.554, 14.671], [6.608, 5.904, 22.361], [7.461, 2.265, 16.653], [10.113, 2.087, 23.881], [3.227, 0.457, 20.28], [8.359, 8.491, 23.459], [7.962, 8.966, 18.772], [8.364, 4.496, 21.881], [1.363, 1.771, 22.062], [1.355, 9.743, 21.874], [7.434, 0.255, 17.126], [6.612, 9.783, 23.83], [0.669, 2.721, 13.543], [4.865, 9.744, 21.875], [10.114, 4.529, 23.838], [0.893, 2.243, 17.58], [3.109, 2.084, 23.887], [3.091, 5.755, 20.24], [3.094, 5.528, 14.9], [4.855, 4.493, 21.882], [4.859, 3.236, 23.462], [4.885, 10.441, 18.061], [6.61, 4.53, 23.832], [3.524, 6.849, 18.51], [4.72, 9.544, 19.772], [6.169, 9.175, 17.032], [1.463, 0.352, 18.043], [8.358, 7.02, 22.07], [10.111, 0.652, 22.354], [6.609, 2.09, 23.883], [1.36, 8.487, 23.459], [6.609, 0.654, 22.356], [3.112, 7.337, 23.89], [10.109, 9.781, 23.829], [8.361, 1.771, 22.068], [5.658, 5.057, 15.526], [10.104, 5.761, 20.249], [1.362, 3.236, 23.46], [1.36, 4.492, 21.879], [5.568, 9.394, 15.208], [5.754, 5.139, 12.4], [4.669, 2.292, 19.173], [8.511, 4.053, 19.384], [7.709, 4.588, 10.897], [3.503, 7.573, 16.52], [0.148, 9.273, 16.693], [9.559, 8.159, 11.205], [5.762, 7.064, 14.196], [1.852, 3.782, 16.549], [2.99, 7.837, 13.844], [7.676, 1.79, 14.641], [5.162, 1.039, 14.442], [4.538, 5.066, 17.855], [10.268, 0.16, 12.046], [8.71, 1.675, 12.804], [7.827, 4.215, 17.155]]}, "structure_after_r2SCAN": {"cell_angstrom": [10.5, 10.5, 29.0], "elements": "O O Si O O O O O O Si Si O Si Si Si O O O Si O O O Si O O O Si Si O O Si O O O Si O Si O O Si O O O O O Si O Si O Si Si O O Si Si Si O O O O O Si O O O O Si Si O O O O Hf Hf O Hf O O Hf O Hf O O Hf Hf O Hf O Hf O O O O O O Hf O O O O O Hf O Hf O O Hf Hf O O Hf O O O O O O O O O Hf O O O O Hf O O Hf Hf Hf O O Hf O Hf Hf O O O O O Hf O O O Sr Ho Sr O Sr Sr Sr O O O Sr O O Ho O", "tags": "10000100011111010100010000011110100100011101110110011100100100010010101011121212111122212122221111112211112121212221212212112212111122222222112211111111111111111", "positions_angstrom": [[5.268, 4.174, 10.057], [2.27, 1.735, 8.3], [4.449, 5.534, 6.102], [8.019, 7.15, 5.11], [8.524, 3.012, 6.334], [9.559, 5.845, 9.944], [5.318, 6.712, 5.362], [0.569, 9.319, 8.55], [6.514, 10.289, 7.6], [3.021, 0.798, 9.434], [2.879, 7.649, 12.105], [5.842, 8.685, 9.656], [1.905, 4.857, 11.43], [1.372, -0.179, 11.886], [6.81, 8.898, 8.418], [2.113, 2.323, 18.858], [5.598, 1.404, 5.737], [8.363, 9.01, 9.07], [6.651, 0.181, 6.002], [6.735, 7.722, 7.308], [9.37, 0.597, 7.754], [5.683, 10.263, 11.794], [8.494, 4.187, 7.447], [1.124, 5.967, 8.225], [9.398, 8.479, 6.801], [2.342, 7.92, 7.079], [1.857, 1.486, 6.712], [10.415, 3.766, 13.343], [4.543, 1.167, 9.863], [0.779, 4.935, 12.58], [1.809, 1.491, 14.267], [7.057, 4.287, 8.147], [0.981, 6.546, 15.416], [2.818, 5.676, 6.008], [5.484, 4.293, 8.492], [3.196, 3.961, 11.737], [4.62, 2.615, 6.235], [8.17, 0.663, 5.565], [8.886, 5.684, 7.031], [5.841, 8.681, 11.31], [1.77, 8.743, 11.604], [7.165, 7.987, 11.848], [1.88, 10.378, 6.48], [4.43, 7.994, 11.749], [1.206, 4.231, 10.093], [0.108, 4.937, 9.139], [4.791, 5.529, 7.698], [2.558, 6.488, 15.058], [7.241, 1.62, 10.838], [1.972, 9.331, 7.714], [1.638, 6.504, 6.759], [9.162, 3.358, 12.38], [2.152, 0.224, 13.225], [4.796, 3.914, 11.682], [9.27, 1.555, 6.43], [6.573, 7.714, 5.688], [2.424, 6.374, 11.205], [0.367, 1.914, 6.153], [4.869, 4.063, 5.503], [5.118, 2.348, 12.072], [4.868, 2.918, 7.836], [9.285, 6.987, 6.148], [3.149, 9.836, 8.706], [1.683, 5.41, 17.876], [9.59, 3.572, 8.475], [6.321, 9.27, 5.215], [5.691, 1.228, 11.036], [9.541, 9.507, 8.057], [1.996, 0.711, 10.669], [3.066, 2.214, 5.915], [9.919, 4.221, 14.764], [0.346, 6.641, 5.757], [0.285, 4.814, 16.507], [8.195, -0.091, 18.918], [10.032, -0.097, 19.922], [3.099, -0.064, 22.082], [6.448, -0.385, 19.974], [8.349, 9.027, 21.603], [1.365, 9.3, 19.498], [6.598, 6.622, 23.616], [3.977, 3.581, 15.837], [5.373, 2.019, 16.364], [10.394, 3.445, 18.066], [1.418, 4.075, 19.465], [10.098, 5.183, 22.093], [3.095, 3.809, 23.567], [8.352, 2.518, 23.19], [6.938, 6.821, 16.173], [4.85, 7.77, 23.187], [5.34, 7.236, 18.378], [1.35, 6.299, 21.801], [4.847, 1.054, 21.796], [4.849, 6.301, 21.798], [3.097, 9.059, 23.55], [2.918, 7.875, 19.304], [6.474, 5.2, 17.154], [7.202, 1.769, 18.734], [7.362, 5.327, 19.144], [9.422, 6.082, 17.32], [0.177, 7.811, 18.969], [10.097, 6.621, 23.616], [3.099, 5.182, 22.093], [0.938, 0.83, 15.422], [8.998, 6.736, 19.1], [9.354, 1.14, 17.446], [3.284, 2.09, 14.507], [6.598, 5.186, 22.09], [7.413, 1.775, 16.478], [10.103, 1.369, 23.61], [3.21, -0.185, 19.998], [8.349, 7.773, 23.188], [8.091, 8.415, 18.391], [8.354, 3.778, 21.61], [1.353, 1.053, 21.791], [1.344, 9.025, 21.603], [7.378, -0.243, 16.878], [6.601, 9.065, 23.559], [0.785, 2.384, 13.316], [4.854, 9.026, 21.604], [10.104, 3.811, 23.567], [0.836, 1.62, 17.342], [3.099, 1.366, 23.616], [3.082, 5.084, 19.974], [3.131, 5.05, 14.608], [4.844, 3.775, 21.611], [4.848, 2.518, 23.191], [4.841, 9.826, 17.792], [6.599, 3.812, 23.561], [3.476, 6.237, 18.291], [4.7, 8.92, 19.506], [6.189, 8.636, 16.816], [1.297, -0.334, 17.74], [8.347, 6.302, 21.799], [10.101, -0.066, 22.083], [6.599, 1.372, 23.612], [1.349, 7.769, 23.188], [6.599, -0.064, 22.084], [3.101, 6.619, 23.619], [10.098, 9.063, 23.558], [8.35, 1.053, 21.796], [5.659, 4.541, 15.376], [10.081, 5.087, 19.996], [1.352, 2.518, 23.189], [1.349, 3.774, 21.608], [5.604, 8.868, 14.989], [5.791, 4.922, 12.351], [4.653, 1.722, 19.037], [8.481, 3.473, 19.191], [7.736, 4.416, 10.904], [3.456, 6.994, 16.3], [-0.163, 8.517, 16.61], [9.532, 7.96, 11.232], [5.603, 6.596, 14.136], [1.756, 3.254, 16.265], [2.828, 7.444, 13.692], [7.632, 1.347, 14.433], [5.123, 0.523, 14.363], [4.531, 4.493, 17.668], [10.246, -0.184, 11.936], [8.657, 1.306, 12.626], [7.801, 3.698, 17.013]]}, "notes_on_the_results": {"known_limit": "Where our DFT code holds a lanthanide's 4f shell in the core, it uses pslibrary's PAW files with an added f projector. That projector was set by agreement with VASP, so a repeat in VASP isn't wholly independent. "}, "run_times": ["melt and quench of 2 cells with the learned potential PET-MAD, 64 runs (161 atoms): 2,515 to 6,656 s each on 4 vCPUs (AMD EPYC, Intel Xeon).", "r²SCAN relaxation in our DFT code, 128 runs (161 atoms): 128 to 1,848 s each on 16 vCPUs (AMD EPYC, Intel Xeon).", "HSE06 single point in our DFT code, 4 runs (161 atoms): 502 to 836 s each on 16 vCPUs (AMD EPYC, Intel Xeon)."]}